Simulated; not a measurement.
{"step": "IrCp(CO)2* + O* → Ir(CO)2* + cyclo[CH(O)CHCHCHCH]*", "covered_by": "O*, 12 in the cell, or 7.4 a nm²", "abbreviations": {"Cp": "cyclopentadienyl, C5H5"}, "face": "Ir(111)", "about": "Part of a network of reactions for the thermal atomic layer deposition of Ir on itself. The slab was cut from the crystal at rev-vdW-DF2's lattice (a = 3.859 Å), and is 11.1 Å thick, with its lowest 67% of atoms held. In rev-vdW-DF2's tests of this slab with Cl, CO and an adatom, a finer k-mesh than the energies' moved an energy of adsorption by up to 0.02 eV (1.0%), a wider cell (where the site was the same) by 0.05 eV (2.3%), and more held layers by 0.06 eV (2.9%), where the percentages are of those energies' mean size.", "method": "Plane-wave PAW DFT in our DFT code. rev-vdW-DF2 made the structures and vibrations, from starts that learned potentials proposed, and r²SCAN+rVV10, optB88-vdW and RPBE are single points on those structures. optB88-vdW is close kin to rev-vdW-DF2, so their agreement shows little. RPBE has no dispersion, so it binds large fragments too weakly, to the slab and to each other. A star marks what is adsorbed. Energies are electronic, with no zero-point energy unless they say so. PET-MAD ran with D3 dispersion. The slab is Ir150, with its lowest 100 atoms held, in a cell of 1.61 nm² by 30 Å, with a dipole correction. Its k-mesh is 2×2 shifted for structures and 3×3 shifted for energies, which are extrapolated from a Gaussian smearing of 0.2 eV. Each energy had a search for lower electronic states. rev-vdW-DF2's also tested for a magnet, and the other methods have spin only where it found one. In a bond or a structure the slab's atoms are marked (s) and the layer's (l), and z is from the slab's highest atom under the layer alone. Atoms count as bonded within 1.22 times the sum of their covalent radii plus 0.1 Å, and hollows of different stacking aren't told apart. Wavenumbers are with the slab held still, so by the reduced mass the stretch of a bond to one of its atoms is too low, by up to about half where that atom is much the lighter. The layer is held still too, so the stretch of a heavy atom's bond to one of its light atoms can be several times too low. The layer's copies are spectators, and whatever the equation names is added to them. Every structure has that same count, which stay whole on the slab but are arranged anew, and its energy is taken against the layer alone, as its own search arranged it, which needn't be the lowest way. What is added can squeeze the spectators into the rest of a small cell, which can cost more than on a wide face at this coverage. Only a metal atom that is added, bare or in a complex, may bond to spectators, and not if one of its ligands is their like. Any other bond to one counts as another species, and so as another step. Whether such a layer would form, or last at a process's temperature, isn't tested here. Each reactant and product is at its lowest found, in a cell of its own with the whole layer. But IrCp(CO)2* was sought by landing the free molecule, so a lower form may lie behind a barrier. A path may pass through such a form, and the values still count from the given one.", "the_layer_alone_in_rev-vdW-DF2": {"copies_by_their_bonds": {"O to 3 Ir": 12}}, "search": "The learned potential PET-MAD began 64 scans, tried tops in 96 further arrangements of the spectators, and refined the lowest. Another search began from a low pose of IrCp(CO)2* that DFT had relaxed. DFT tried only the lowest few paths, and a lower one may exist. Moves between sites, of the spectators too, are taken to be faster than the step.", "known_errors": ["Against 15 barriers of small molecules on Ru, Rh, Ir and NiAl, derived from measurements (three are those of functionals that match molecular beams, one of them RPBE), the mean absolute error was 0.41 eV (46% of the mean size) in rev-vdW-DF2, 0.50 (55%) in r²SCAN+rVV10, 0.35 (39%) in optB88-vdW and 0.16 (18%) in RPBE. On average rev-vdW-DF2 put the 7 from the gas 0.56 eV (77%) too low, the 5 splittings on the surface 0.29 eV (31%) too low and the 3 recombinations 0.28 eV (22%) too high. In rev-vdW-DF2, 29 differences between them of over 0.2 eV (0.87 on average) were 58% off, and 86% had the right sign. So rev-vdW-DF2 missed our pass mark (0.2 eV and 25%, with differences under 50% off and 85% right in sign). RPBE met it. Trends between faces are barely tested. No measured case had a halogen, a precursor or a large ligand, or was on Mo or a silicide.", "In all 26 whole reactions that were checked against tabulated enthalpies (of metal halides, carbonyls and RuO₄), all four methods put the way from the gaseous precursor to the film too far uphill, by a mean 1.6 to 1.9 eV a molecule (47% to 57% of the mean size). Their spread doesn't show this error, and how it's shared among the steps is unknown.", "That check is of clean faces. Among spectators only two values were checked, water's binding among O on Ru and CO's barrier to burning among O on Rh (with 0.44 of a layer, against the measured 0.5), and the mean absolute error was 0.18 eV (20% of the mean size) in rev-vdW-DF2, 0.33 (37%) in r²SCAN+rVV10, 0.18 (21%) in optB88-vdW and 0.27 (30%) in RPBE. These are too few for a pass.", "A lower arrangement may exist. A fragment that is no step's reactant has seldom had such a start.", "Of 161 random states and tops on covered faces, a search twice as long from another seed found one lower by over 0.1 eV for 29 (18%), by 1.12 eV at most, and only a higher one for 25. It found one for 1 of the 2 that had none.", "In 14 random cases with no spin in the narrower cells, VASP's r²SCAN+rVV10 gave the saddles' heights over their two ends within 0.008 eV of this program's on average (1.0% of their mean size), and 0.04 eV at worst."], "outcome": "The top is a saddle that was converged on DFT's forces, with a negative curvature along its mode. DFT relaxations from its two sides gave the structures before and after it. Those could stop at 0.05 eV/Å, so either may be a shelf and no true minimum. It's the highest point of a path of several stages, not all of which DFT followed.", "top_above_the_reactants_eV": {"covered": {"r²SCAN+rVV10": 2.79, "optB88-vdW": 2.53, "RPBE": 2.81}, "clean": {"rev-vdW-DF2": 1.47, "r²SCAN+rVV10": 1.61, "optB88-vdW": 1.35, "RPBE": 1.31}}, "rates": {"about": "By transition-state theory, at kT/h over the highest in free energy of the top and the two sides, with no tunnelling, diffusion or count of equivalent paths. Where two fragments meet, a constant is per site, and is to be multiplied by both coverages. The adsorbate's atoms vibrate harmonically on a rigid slab, with imaginary modes and those under 50 cm⁻¹ raised to that, which understates the entropy of what is loosely bound. They leave out the layer's own vibrations and the entropy of its arrangements. The products apart have no energy here, so no rise to them is counted.", "°C": [200, 300, 400], "forward": {"rev-vdW-DF2_zero_point_change_to_the_top_eV": -0.05, "rev-vdW-DF2_prefactor_over_the_top_at_300_°C_per_s": "1.0e+13", "log10_rate_constant_per_s": {"rev-vdW-DF2": [-14.5, -9.7, -6.3], "r²SCAN+rVV10": [-16.2, -11.1, -7.5], "optB88-vdW": [-13.5, -8.8, -5.6], "RPBE": [-16.4, -11.2, -7.6], "range": [2.9, 2.4, 2.0], "range_without_RPBE": [2.7, 2.3, 1.9]}}}, "in_rev-vdW-DF2": {"apart": {"IrCp(CO)2*": "Ir to 3 Ir; C to 1 Ir (×2)", "O*": "O to 3 Ir"}, "along_the_path": {"before": {"eV_against_the_top_on_the_structures_mesh": -0.64, "parting_Ir1–C4_Å": 2.06, "forming_C8–O16_Å": 1.43, "bonded": "Ir to 3 Ir; C to 1 Ir (×2); O to 2 Ir"}, "top": {"eV_against_the_top_on_the_structures_mesh": 0.0, "parting_Ir1–C4_Å": 2.92, "forming_C8–O16_Å": 1.42, "bonded": "Ir to 3 Ir; C to 1 Ir (×2); O to 2 Ir"}, "after": {"eV_against_the_top_on_the_structures_mesh": -0.47, "parting_Ir1–C4_Å": 3.35, "forming_C8–O16_Å": 1.47, "bonded": "Ir to 3 Ir; C to 1 Ir (×3); O to 2 Ir"}}, "at_the_top": {"bonds_to_the_slab_Å": {"Ir1–Ir(s)": [2.59, 2.62, 2.76], "C6–Ir(s)": [2.29], "C12–Ir(s)": [2.1], "O16–Ir(s)": [2.14, 2.17]}, "own_bonds_Å": {"C2–C4": 1.43, "C4–C6": 1.42, "C6–C8": 1.53, "C2–C10": 1.36, "C8–C10": 1.5, "Ir1–C12": 1.95, "C12–O13": 1.18, "Ir1–C14": 1.87, "C14–O15": 1.16, "C8–O16": 1.42}, "bader_charge_e": -0.23, "bader_charges_e": {"Ir1": 0.31, "C2": 0.02, "C4": -0.03, "C6": -0.1, "C8": 0.48, "C10": -0.0, "C12": 0.82, "O13": -1.07, "C14": 0.93, "O15": -1.08, "O16": -0.9}, "work_function_eV": {"the_layer_alone": 6.26, "with_it": 5.51}, "wavenumbers_cm-1": "74i 44 56 68 81 88 99 136 141 157 225 236 270 347 354 419 434 445 457 496 508 511 592 685 748 764 802 840 905 931 989 1013 1045 1074 1103 1174 1224 1240 1335 1358 1500 1792 1986 2791 2868 3047 3130 3147", "to_the_nearest_spectators_Å": ["O13–O(l) 2.85", "C10–O(l) 2.90", "C6–O(l) 3.03"], "structure_Å": "Ir1 0.00 0.00 2.05; C2 1.54 -3.60 3.42; H3 2.48 -3.28 3.87; C4 0.53 -2.74 2.92; H5 0.49 -1.67 3.21; C6 -0.50 -3.45 2.25; H7 -1.52 -3.07 2.36; C8 -0.25 -4.90 2.65; H9 -1.01 -5.17 3.42; C10 1.12 -4.89 3.27; H11 1.65 -5.80 3.56; C12 -1.88 -0.53 2.10; O13 -2.75 -0.66 2.89; C14 0.28 1.10 3.53; O15 0.45 1.82 4.42; O16 -0.34 -5.89 1.63; Ir(s) -1.70 -0.81 0.03; Ir(s) 1.08 -0.87 -0.17; Ir(s) -0.34 1.47 -0.05; Ir(s) -0.30 -3.19 -0.02; Ir(s) -1.69 -5.56 -0.03; Ir(s) 0.94 -5.56 -0.05; O(l) -4.41 -2.32 1.29; O(l) 2.36 -6.41 1.15; O(l) -3.03 -4.78 1.25"}}, "notes": ["IrCp(CO)2* is bound differently on the clean face (Ir to 3 Ir; C to 1 Ir (×5)), so the two faces' values are of unlike states.", "Some of the clean face's values are from a cell of another width."], "doubts": ["Some of these results are doubtful; see the notes after them."], "notes_on_the_results": {"doubts": ["IrCp(CO)2* on the clean face has a ring that lies on the slab, and holds its Ir by only one carbon, so it's well on the way to splitting.", "The new bond has already formed in the minimum before this top. DFT didn't follow the way there, so the barrier may be too low.", "On the clean face, the new bond has already formed in the minimum before the top. DFT didn't follow the way there, so the barrier may be too low."]}, "run_times": ["a search for a fragment's layers with the learned potential PET-MAD (179 atoms): 2,130 s on 16 vCPUs (AMD EPYC).", "anneals by molecular dynamics, and relaxations with a learned potential, and not DFT (162 atoms): 146 s on one shared H100.", "relaxations with a learned potential, and not DFT (162 atoms): 1 s on one shared H100.", "rev-vdW-DF2 relaxation of a slab in our DFT code, 4 runs (162 atoms): 179 to 242 s each on 16 vCPUs (AMD EPYC).", "a run of our DFT code that needed more memory, 3 runs (162 to 178 atoms): 199 to 1,303 s each on 16 vCPUs (AMD EPYC, Intel Xeon).", "rev-vdW-DF2 single point on a slab in our DFT code, with a search for lower electronic states, 3 runs (162 to 178 atoms): 805 to 1,369 s each on 32 vCPUs (AMD EPYC, Intel Xeon).", "a search for a fragment's poses with the learned potential PET-MAD (165 atoms): 2,507 s on 16 vCPUs (AMD EPYC).", "a search for a step's saddles with the learned potential PET-MAD, 3 runs (166 to 178 atoms): 5,718 to 10,525 s each on 16 vCPUs (AMD EPYC, Intel Xeon).", "a search for a fragment's poses among spectators with the learned potential PET-MAD (177 atoms): 2,123 s on 16 vCPUs (Intel Xeon).", "rev-vdW-DF2 search for a saddle and its ends in our DFT code, with the learned potential PET-MAD choosing the steps, 2 runs (178 atoms): 4,889 to 9,401 s each on 16 vCPUs (AMD EPYC, Intel Xeon).", "r²SCAN+rVV10 single point on a slab in our DFT code, with a search for lower electronic states, 2 runs (162 to 178 atoms): 582 to 1,320 s each on 16 vCPUs (AMD EPYC, Intel Xeon).", "optB88-vdW single point on a slab in our DFT code, with a search for lower electronic states, 2 runs (162 to 178 atoms): 219 to 315 s each on 16 vCPUs (AMD EPYC).", "RPBE single point on a slab in our DFT code, with a search for lower electronic states, 2 runs (162 to 178 atoms): 204 to 240 s each on 16 vCPUs (AMD EPYC, Intel Xeon).", "rev-vdW-DF2 single point on a slab in our DFT code, with a search for lower electronic states (162 atoms): 308 s on 16 vCPUs (Intel Xeon).", "rev-vdW-DF2 relaxation of a held top in our DFT code, with the learned potential PET-MAD choosing the steps (178 atoms): 306 s on 16 vCPUs (AMD EPYC).", "rev-vdW-DF2 force constants of an adsorbate by finite differences in our DFT code, 3 runs (178 atoms): 3,047 to 4,469 s each on 16 vCPUs (AMD EPYC, Intel Xeon)."]}